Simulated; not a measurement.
{"formula": "RbI", "space_group": "Fm-3m", "property": "sound speeds, the Debye temperature, and rough estimates of the thermal conductivity", "method": {"name": "Christoffel's equation for sound, starting from the crystal as relaxed in vdW-DF-cx", "program": "VASP 6.6.1", "run_in": "vdW-DF-cx", "by_quantity": ["Debye temperature, longitudinal speed of sound, transverse speed of sound: vdW-DF-cx, from the elastic constants"], "in_general": "The elastic constants, from strained cells in the ground state's own method, give the speeds and the Debye temperature. Cahill's model gives the conductivity of a glass, and Slack's formula a rough one for the crystal, with no scattering calculated and the anharmonicity guessed from Poisson's ratio. In our test on 51 measured crystals, with r²SCAN's elastic constants, Slack's was typically off by a factor of 2.6, either way. The ground state's own program gives the stresses. Our own scripts fit the elastic constants to them, and apply the published formulas."}, "structure": {"cell": {"a": 7.34}, "sites": [["Rb", "4a", 0, 0, 0], ["I", "4b", 0.5, 0.5, 0.5]], "relaxed_in": "vdW-DF-cx", "starting_structure": "a measured one from the Crystallography Open Database"}, "values": {"longitudinal_sound_speed_of_a_polycrystal_in_km/s": 2.21, "shear_sound_speed_of_a_polycrystal_in_km/s": 1.21, "Debye_mean_of_the_sound_speeds_in_km/s": 1.25, "highest_sound_speed_in_any_direction_in_km/s": 2.79, "lowest_sound_speed_in_any_direction_in_km/s": 0.84, "acoustic_impedance_of_a_polycrystal_in_MRayl": 7.9, "Debye_temperature_from_the_elastic_constants_in_K": 101, "least_lattice_thermal_conductivity_at_300_K_by_Cahill's_model_in_W/(m_K)": 0.19, "lattice_thermal_conductivity_at_300_K_by_Slack's_formula_in_W/(m_K)": 0.9}, "notes_on_the_results": {"notes": ["Sound, from the elastic constants by VASP's vdW-DF-cx: in a polycrystal 2.21 km/s lengthwise and 1.21 in shear, from a bulk modulus of 10.4 GPa, a shear modulus of 5.2 GPa and a density of 3.57 g/cm³. Its acoustic impedance is 7.9 MRayl.", "The three waves' speeds in km/s are 2.79, 0.84 and 0.84 along a. Over all directions they range from 0.84 to 2.79.", "Debye temperature: 101 K, from a mean speed of 1.25 km/s, which is over the single crystal's directions and weights the slowest waves most.", "Cahill's model gives 0.19 W/(m K) at 300 K for the conductivity that its lattice would have as a glass, which is roughly the least that it could have.", "Slack's formula gives 0.94 W/(m K) at 300 K, for 2 atoms in the primitive cell and a Grüneisen parameter of 1.68, which is only guessed from Poisson's ratio, 0.28. No scattering of phonons was calculated."]}, "run_times": {"this_calculation": ["The learned potential PET-OMat, finite-difference Hessian to precondition DFT's relaxation, 2 runs (2 atoms): 1 s each on 4 vCPUs (AMD EPYC).", "VASP, vdW-DF-cx relaxation in a fixed cell for the elastic constants, 2 runs (2 atoms, 6×6×6 k-mesh, 1 step): 22 to 28 s each on 16 vCPUs (AMD EPYC).", "Together these used 13 vCPU-minutes."]}}